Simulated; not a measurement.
{"formula": "MgMnV(PO4)2F2", "space_group": "P-1", "property": "surface energy and work function", "of": {"face": "(0 0 1)", "termination": "half a plane of V, with O at 0.73 Å beneath it as cut"}, "method": {"name": "r²SCAN on a slab", "program": "dft"}, "notes": ["The cut leaves half of one plane on each side, and a face that ends in a whole plane can have very different values.", "The cut breaks 7.3 V–O (1.93 to 1.97 Å) and 3.6 V–F (1.99 Å) bonds per nm², for the two new faces together.", "In r²SCAN+U (U = 1.7 eV on Mn and 1 eV on V) the crystal has a gap of 0.45 eV. Here it's relaxed and cut without the U, which our slabs keep only for closed shells, or for magnets with a clear gap. The slab's d or f electrons may still have settled in other orbitals than the crystal's, which isn't checked directly.", "The slab is bare and stoichiometric. A learned potential (PET-OMat) chose its cut and starting positions, from which r²SCAN relaxed it.", "The remaining notes are on the crystal's structure and ground state.", "Without a U, r²SCAN can turn an insulating oxide or halide with moments into a metal.", "r²SCAN can give a metal moments that are too large, or that the real one lacks, and can choose the wrong order."], "caution": "Some of these results are doubtful; see the notes after them.", "structure": {"cell": {"a": 5.114, "b": 5.394, "c": 7.205, "alpha": 70.27, "beta": 71.11, "gamma": 90.31}, "sites": [["Mg", "1a", 0, 0, 0], ["Mn", "1c", 0, 0.5, 0], ["V", "1f", 0.5, 0, 0.5], ["P", "2i", 0.3901, 0.6138, 0.2505], ["O", "2i", 0.1875, 0.6837, 0.126], ["O", "2i", 0.306, 0.3023, 0.9109], ["O", "2i", 0.3411, 0.3176, 0.3714], ["O", "2i", 0.3439, 0.7868, 0.385], ["F", "2i", 0.1546, 0.8904, 0.7527]], "relaxed_in": "r²SCAN", "starting_structure": "a calculated one from the Materials Project", "slab": {"atoms": 60, "thickness_A": 12.7, "surface_cell": {"a": 5.11, "b": 10.79, "gamma": 89.7}}}, "values": {"surface_energy_J_per_m2": null, "work_function_eV": null}, "ground_state": {"method": "r²SCAN", "program": "dft", "energy_above_hull_meV_per_atom": 44, "magnetic_order": "antiferromagnetic", "kind_of_order_is_decided_in_this_method": false}, "notes_on_the_results": {"notes": ["More than 3.5 Å below the face, neighbouring atoms move 0.6 Å against each other as the slab relaxes, so it may no longer be a piece of this crystal. So its figures are unreliable, and none is given as a value.", "The remaining notes are on the crystal's structure and ground state.", "Learned potentials relaxed some other structures of this formula and put them higher, and DFT didn't calculate them, so one may still be lower.", "The magnetic order is undecided, since the lowest states are too close to rank with confidence.", "The ground state's Fermi level lies about 0.4 eV above a gap of about 1.0 eV, with 4 electrons between them for every 30 atoms, and about 0.4 eV below a gap of about 0.5 eV, with 2 holes between them for every 30 atoms."], "on_the_method": {"known_error": "None applies, since it gives no value."}}, "run_times": {"this_property": ["The learned potential PET-OMat, first guess at the structure, which DFT may not use (30 atoms): 10 s on 4 vCPUs (AMD EPYC).", "The learned potential PET-OMat, screening and relaxations of candidate slabs, 4 runs: from 2.2 min (at most 96 atoms, 1 face) to 11 min (at most 190 atoms, 8 faces) on 16 vCPUs, summing to 28 min.", "r²SCAN relaxation in a fixed cell, 6 runs (spin-polarised, cell with vacuum): from 4.0 min (60 atoms, 32 k-points, 11 steps) to 12 min (90 atoms, 24 k-points, 11 steps) on 16 vCPUs, summing to 41 min.", "r²SCAN single point, 9 runs (spin-polarised): from 3.4 min (30 atoms, 660 k-points) to 14 min (60 atoms, 66 k-points, cell with vacuum) on 16 vCPUs, summing to 66 min.", "Together these used 36 vCPU-hours.", "These runs were for 6 cuts of its faces together."]}}